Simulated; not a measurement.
{"formula": "Ni2NbSn", "space_group": "Fm-3m", "property": "sound speeds, the Debye temperature, and rough estimates of the thermal conductivity", "method": {"name": "Christoffel's equation for sound, starting from the crystal as relaxed in r²SCAN+D3", "program": "dft", "run_in": "r²SCAN+D3", "by_quantity": ["Debye temperature, longitudinal speed of sound, transverse speed of sound: r²SCAN+D3, from the elastic constants"], "in_general": "The elastic constants, from strained cells in the ground state's own method, give the speeds and the Debye temperature. Cahill's model gives the conductivity of a glass, and Slack's formula a rough one for the crystal, with no scattering calculated and the anharmonicity guessed from Poisson's ratio. In our test on 51 measured crystals, with r²SCAN's elastic constants, Slack's was typically off by a factor of 2.6, either way. The ground state's own program gives the stresses. Our own scripts fit the elastic constants to them, and apply the published formulas."}, "values": {"longitudinal_sound_speed_of_a_polycrystal_in_km/s": 5.25, "shear_sound_speed_of_a_polycrystal_in_km/s": 2.29, "Debye_mean_of_the_sound_speeds_in_km/s": 2.51, "highest_sound_speed_in_any_direction_in_km/s": 5.74, "lowest_sound_speed_in_any_direction_in_km/s": 1.47, "acoustic_impedance_of_a_polycrystal_in_MRayl": 50.1, "Debye_temperature_from_the_elastic_constants_in_K": 308, "least_lattice_thermal_conductivity_at_300_K_by_Cahill's_model_in_W/(m_K)": 0.83, "lattice_thermal_conductivity_at_300_K_by_Slack's_formula_in_W/(m_K)": null}, "structure": {"cell": {"a": 6.118}, "sites": [["Ni", "8c", 0.25, 0.25, 0.25], ["Nb", "4a", 0, 0, 0], ["Sn", "4b", 0.5, 0.5, 0.5]], "relaxed_in": "r²SCAN+D3", "starting_structure": "a measured one from the Crystallography Open Database"}, "notes_on_the_results": {"notes": ["Sound, from the elastic constants by the DFT code's r²SCAN+D3: in a polycrystal 5.25 km/s lengthwise and 2.29 in shear, from a bulk modulus of 196 GPa, a shear modulus of 49.8 GPa and a density of 9.54 g/cm³. Its acoustic impedance is 50.1 MRayl.", "The three waves' speeds in km/s are 4.84, 3.05 and 3.05 along a. Over all directions they range from 1.47 to 5.74.", "Debye temperature: 308 K, from a mean speed of 2.51 km/s, which is over the single crystal's directions and weights the slowest waves most.", "Cahill's model gives 0.83 W/(m K) at 300 K for the conductivity that its lattice would have as a glass, which is roughly the least that it could have.", "In r²SCAN+D3 it is a metal, whose electrons carry and scatter heat, so Slack's estimate is left out."]}, "run_times": {"this_calculation": ["r²SCAN+D3 relaxation in a fixed cell for the elastic constants, 2 runs (4 atoms, 17×17×17 k-mesh): 12 s (1 step) and 43 s (3 steps) on 16 vCPUs."]}}